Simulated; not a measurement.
{"formula": "Ag2MgSiS4", "space_group": "I-4", "property": "point defect", "of": {"defect": "Ni on Mg's site"}, "method": {"name": "DD-RSH-CAM supercell at one k-point, with the atoms held where r²SCAN left them after a search in PBEsol, and corrected for its size", "program": "VASP 6.6.1, with our DFT code for the band gap and the permittivities, and pydefect 0.10.1 for the correction", "known_error": "Only four levels of V to Ni in semiconductors were checked, which were 0.5 eV from measured ones on average and up to 1.2."}, "notes": ["Charges from +4 to −2 were calculated, in a supercell of 48 atoms whose images lie 10.5 Å apart. There, at one mean-value k-point, away from Γ, VASP relaxed 33 defect structures with PBEsol, and then, with r²SCAN, the best at each charge that the defect held. A relaxation stops, often at its first step in the second functional, once it is predicted to gain under 4 meV more in the first or 8 meV in the second, and that gain is counted. One that runs out of steps may have up to 50 meV left. The size correction (after Kumagai and Oba) uses a static permittivity of 7.3 to 7.9 by axis.", "Where Ni has a partly filled d or f shell, its levels are less sure, since its structures and spins come from semilocal functionals, and a hybrid too can misplace such a shell.", "An electron that might trap itself beside it wasn't sought. Only the nearest neighbours are listed, so longer bonds may be left out.", "The remaining notes are on the crystal's structure and ground state.", "r²SCAN puts Cu's and Ag's filled d levels too high, so such a compound's gap is typically 0.6 to 1.1 eV too narrow, and can close."], "caution": "Some of these results are doubtful; see the notes after them.", "structure": {"cell": {"a": 5.714, "c": 10.617}, "sites": [["Ag", "2a", 0, 0, 0], ["Ag", "2c", 0, 0.5, 0.25], ["Mg", "2b", 0, 0, 0.5], ["Si", "2d", 0, 0.5, 0.75], ["S", "8g", 0.2088, 0.276, 0.6348]], "relaxed_in": "r²SCAN", "starting_structure": "a calculated one from the Alexandria database"}, "values": {"host_band_gap_eV": 3.63, "stable_charges": [0, -1], "transition_levels": [{"charges": "0/-1", "above_valence_band_eV": 3.48, "below_conduction_band_eV": 0.15}]}, "ground_state": {"method": "r²SCAN", "program": "our DFT code", "energy_above_hull_meV_per_atom": 6, "magnetic_order": "none"}, "notes_on_the_results": {"notes": ["VASP then ran DD-RSH-CAM on eight of the defect's structures and on the perfect cell, with the atoms held. Those are the states that were stable in r²SCAN or might become so, with any other spin that lay lowest in PBEsol but that neither of the two could hold, and the hybrid hasn't tested any other charge. The valence-band top is the perfect cell's highest level, moved by r²SCAN's step from its k-point to the true top, and the gap of 3.6 eV is DD-RSH-CAM's by our DFT code. DD-RSH-CAM's share of exact exchange falls from 100% at short range to 19% at long range, which is the inverse of the crystal's electronic permittivity, and is half way between at 0.4 Å.", "As the Fermi level rises through the gap, the defect's charge goes from 0 to −1. (0/−1) lies 3.48 eV above the valence-band top and 0.15 eV below the conduction-band bottom. No positive state was found to be stable in the gap (though +1 misses by under 0.01 eV).", "Counting from the valence-band top, the study from r²SCAN's energies, in HSE06's gap of 2.9 eV, has (+1/0) at 0.47 eV; (0/−1) at 2.01 eV. That puts (+1/0) 2.46 eV and (0/−1) 0.92 eV below HSE06's conduction-band bottom.", "At a charge of 0, with two unpaired electrons and 95% of the atoms' spin on one Ni, it has 4 S at 2.28 to 2.32 Å, where Mg had 4 S at 2.44 Å. At a charge of −1, with one unpaired electron and 98% of the atoms' spin on one Ni, it has 4 S at 2.28 Å, where Mg had 4 S at 2.44 Å.", "In DD-RSH-CAM some of the charge is in a band at a charge of +4 and +2, so those are left out.", "At a charge of +1, DD-RSH-CAM leaves a force of 1.5 eV/Å, net of any in the perfect cell, on an atom of a localised state that misses being stable by 0.00 eV, so that state might gain up to some tenths of an eV by relaxing."]}, "run_times": {"this_property": ["Our DFT code, r²SCAN DFPT permittivity and Born charges with their ground state (8 atoms, 5×5×5 k-mesh, further k-points of its own for the field's response): 17 s on 16 vCPUs (AMD EPYC).", "Our DFT code, RPA@r²SCAN dielectric matrix at one q-point with its ground state (8 atoms, 4 k-points, 723 empty bands, 150 eV screening cutoff): 13 s on 16 vCPUs (Intel Xeon).", "Our DFT code, DD-RSH-CAM single point (8 atoms, 4×4×4 k-mesh): 33 s on 16 vCPUs (Intel Xeon).", "Our DFT code, DD-RSH-CAM's screened stand-in single point with band energies (8 atoms, 4×4×4 k-mesh, bands at 1 k-point): 48 s on 16 vCPUs (Intel Xeon).", "Our DFT code, r²SCAN single point (8 atoms, 4×4×4 k-mesh): 7 s on 4 vCPUs (Intel Xeon).", "Our DFT code, HSE06 single point with band energies (8 atoms, 4×4×4 k-mesh, bands at 1 k-point): 26 s on 16 vCPUs (Intel Xeon).", "Our DFT code, r²SCAN single point with band energies (8 atoms, 5×5×5 k-mesh, bands at 4 k-points): 6 s on 4 vCPUs (Intel Xeon).", "Our DFT code, r²SCAN DFPT Γ-point phonons, permittivity and Born charges with their ground state (8 atoms, 5×5×5 k-mesh, further k-points of its own for the field's response): 38 s on 16 vCPUs (Intel Xeon).", "pydefect, finite-size charge corrections, 41 runs: 2 to 4 s each on 4 vCPUs, summing to 1.8 min.", "Its runs, timed or not, include those on the perfect crystal, and the semilocal search for the defect's structures."]}}